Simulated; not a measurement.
{"material": "amorphous Si₃N₄", "defect": "interstitial Ni", "method": "These results are calculated by density functional theory, in the hybrid HSE06 unless a key names another functional. The film is modelled by 6 periodic cells, with no surface, which were chosen from 32 for a low energy, a wide gap and few dangling bonds. First learned NEP potentials quenched them from the melt at about 20 K/ps and a chosen density, with springs against gas molecules, and the learned PET-MAD-S 1.6 annealed those. r²SCAN then aged each by keeping whichever of over 100 local disturbances lowered it, and r²SCAN+rVV10 relaxed it to zero stress. Plain r²SCAN then relaxed its atoms once more. Each site is a random hollow of a cell. The film only relaxes about the defect, and isn't melted or annealed with it, so an impurity that was there during growth may be bonded otherwise. The search can move the defect by a bond or more, and to another place at each charge. Our plane-wave PAW DFT code relaxed each charge at fixed volume and spin, first in r²SCAN (500 eV) from distorted starts and from the neighbouring charges' structures, and then in HSE06 (450 eV) from the best of those, and at some sites also from the bond that two holes make in the cell with nothing added, at Γ. Spin–orbit coupling and zero-point motion are left out. Charged cells have Kumagai and Oba's correction, and vertical levels that of Gake et al., both in our own code, with the film's dielectric constants from perturbation theory in r²SCAN, at Γ in one to three of its cells. A carrier that is trapped away from the defect gets a point charge of its own, even in a neutral cell. Where such a neutral has one pair and no spin, the defect's point charge is shifted by the dipole of the ions' moves. With a distant carrier the correction is rough, and can be off by more than the error stated below.", "known_error": "In our tests, mostly on vacancies, H and main-group guests in oxides and nitrides, a site's thermodynamic level in HSE06 moved by 0.05 eV in VASP at the same structures (root mean square), by 0.2 in a cell four times as large, and by 0.2 with 60% more starts, which moved a mean of six sites by 0.1. Most hardly moved, and a few by 1 eV or more. Those starts moved HSE06's vertical levels by 0.4 eV, and formation energies in both HSE06 and r²SCAN by 0.2, apart from two sites in Si₃N₄. Where we compared them, HSE06's gaps of such cells lay from about 1.5 eV under measured ones (SiO₂ and AlN) to about 1 over (Nb₂O₅), so whether a level near an edge is in a real film's gap isn't settled.", "check_against_measurements": "We found no measured level of an identified defect in an amorphous nitride. In HSE06, eleven vertical levels in amorphous oxides were 0.9 eV from measured absorption, photoemission and detrapping energies (root mean square), which misses our bar of 0.6, though an absorption also has the attraction that these leave out. The error in a change was 1.2 eV, against 2.1 for predicting none. HSE06's thermodynamic levels in two silicate glasses failed against redox potentials in melts: under 80% of pairs were in order, and changes were worse than predicting none. A melt compensates each charge and these cells don't, and the errors follow the defect's charge, by about 1 eV for each unit.", "definitions": "A level is the Fermi level at which two relaxed charges are equal in energy, whatever barrier lies between them. A vertical level keeps the atoms of its first charge, and has no attraction between electron and hole. Each method's edges are its own highest filled and lowest empty levels of the same cell with nothing added. They can be tail states, and they and the film's own traps can lie on the miscoordinated atoms that a fast quench leaves. U is the level at which a charge gains an electron less that at which it loses one. It is given only at sites where every carrier is on or beside the defect, and the spin on the Ni changes in both steps with no bond between anions made or broken, so its mean needn't be the difference of the mean levels. A carrier counts as spread if under about half of it lies in a sphere of 15 atoms' volume. So small a cell can't hold a shallow, hydrogen-like state. A state with no unpaired electron is spin-restricted. Some vertical levels' final states were also tried with two unpaired electrons, of parallel or opposed spins, and the lowest that is on or beside the defect counts. Each method has its own state of each charge, which is the lowest that it found before any correction, except that one with a spread carrier has to be 0.7 eV lower to count, and one with a carrier trapped elsewhere 0.5 eV. Charges that weren't tried can be lower, as the film itself can trap further carriers. A bond is any contact within 0.45 Å of the covalent radii's sum that no third atom bridges at over 80°. But two cations, or two anions, that have two N or O neighbours in common count as bonded only if they share a filled orbital near the gap. Formation energies have the Fermi level at the method's own valence edge, and exchange atoms with fcc Ni. They leave out what the glass itself gained, where undoing the defect shows a gain. If the Ni held all the change, its formal valence would be the charge. An atom's spin or share is that in its Voronoi cell. Where a state lists contacts between the film's cations, two that have an N or O neighbour in common appear only if they share a filled orbital near the gap. A real bond can be missing from that list.", "charges_tried": ["+3", "+2", "+1", "0"], "charges_left_out_as_too_large_for_the_cell": ["+4"], "site": "5 of 6", "place_angstrom": [4.02, 5.5, 8.3], "the_host_cells_atoms_by_number_of_bonds_in_r2scan": {"N": {"3": 62, "4": 2}, "Si": {"4": 46, "5": 2}}, "structure_before_relaxing_made_from_the_r2scan_host": {"lattice_angstrom": [[10.525, -0.231, 0.111], [-0.231, 10.888, -0.115], [0.111, -0.115, 10.634]], "positions_angstrom": {"N1": [6.14, 2.13, 5.63], "N2": [4.15, 8.65, 9.41], "N3": [0.0, 9.87, 6.11], "N4": [9.1, 1.1, 1.69], "N5": [2.66, 4.14, 2.03], "N6": [0.7, 3.73, 5.88], "N7": [0.6, 5.98, 2.21], "N8": [2.1, 9.37, 7.78], "N9": [10.3, 8.04, 4.06], "N10": [5.44, 8.87, 4.57], "N11": [0.12, 5.37, 7.87], "N12": [2.52, 6.54, 8.42], "N13": [10.25, 6.74, 10.46], "N14": [2.95, 8.1, 3.12], "N15": [2.86, 10.4, 5.28], "N16": [4.92, 2.4, 8.09], "N17": [0.61, 7.28, 6.35], "N18": [9.26, -0.08, 9.71], "N19": [9.66, 2.34, 9.97], "N20": [4.09, 3.38, 10.2], "N21": [3.01, 10.22, 1.38], "N22": [3.93, 6.18, 0.25], "N23": [1.98, 7.76, 0.43], "N24": [7.97, 9.68, 3.12], "N25": [8.22, 8.2, 5.68], "N26": [0.35, 0.19, 3.72], "N27": [6.12, 10.61, 1.55], "N28": [1.26, 1.12, 6.49], "N29": [5.15, 4.62, 6.05], "N30": [10.47, 2.83, 3.38], "N31": [7.03, 5.16, 3.85], "N32": [1.1, 1.26, 0.99], "N33": [8.49, 5.02, 9.68], "N34": [3.44, 2.35, 5.84], "N35": [2.41, 1.85, 3.49], "N36": [1.78, 5.57, 4.56], "N37": [8.13, 8.81, 0.47], "N38": [6.83, 9.54, 8.66], "N39": [6.42, 5.4, 0.99], "N40": [5.69, 7.95, 1.97], "N41": [5.95, 7.3, 7.39], "N42": [8.55, 3.98, 1.61], "N43": [3.24, 7.78, 5.89], "N44": [8.38, 3.35, 5.62], "N45": [6.32, 7.19, 10.03], "N46": [8.67, 6.76, 2.26], "N47": [4.72, 10.14, 7.23], "N48": [7.15, 2.58, 10.06], "N49": [4.84, 0.74, 3.73], "N50": [4.03, 1.66, 1.36], "N51": [7.44, 1.88, 3.26], "N52": [3.21, 0.65, 9.47], "N53": [7.64, 5.71, 6.67], "N54": [7.04, 10.66, 5.75], "N55": [5.97, 4.81, 8.76], "N56": [2.23, 3.36, 8.13], "N57": [9.67, 5.49, 4.77], "N58": [7.55, 1.21, 7.78], "N59": [4.93, 3.42, 3.47], "N60": [4.44, 6.27, 3.86], "N61": [1.66, 4.91, 10.36], "N62": [8.75, 7.65, 8.43], "N63": [0.15, 9.09, 1.59], "N64": [9.34, 1.27, 5.51], "Si65": [6.0, 5.54, 7.22], "Si66": [1.6, 10.38, 6.49], "Si67": [8.34, 9.19, 9.41], "Si68": [9.95, 9.41, 3.14], "Si69": [3.11, 4.68, 0.42], "Si70": [2.07, 8.8, 1.75], "Si71": [3.39, 1.04, 4.69], "Si72": [2.76, 0.76, 0.57], "Si73": [5.68, 3.25, 9.38], "Si74": [6.94, 5.61, 9.91], "Si75": [6.44, 10.62, 7.35], "Si76": [1.4, 4.75, 3.05], "Si77": [4.68, 0.23, 2.08], "Si78": [8.56, 3.54, 10.53], "Si79": [7.62, 5.35, 2.2], "Si80": [7.73, 0.42, 2.46], "Si81": [8.31, 1.43, 9.26], "Si82": [0.03, 0.45, 5.46], "Si83": [3.52, 10.02, 8.53], "Si84": [10.05, 1.04, 0.24], "Si85": [0.92, 6.4, 0.55], "Si86": [4.72, 7.88, 3.34], "Si87": [3.43, 2.38, 8.95], "Si88": [5.4, 6.75, 0.8], "Si89": [5.9, 2.08, 3.99], "Si90": [7.67, 7.37, 7.05], "Si91": [4.92, 2.91, 6.47], "Si92": [7.75, 1.63, 6.09], "Si93": [7.14, 9.31, 4.81], "Si94": [3.21, 7.25, 9.87], "Si95": [9.61, 6.15, 8.97], "Si96": [9.91, 2.84, 5.18], "Si97": [3.59, 2.8, 2.58], "Si98": [9.41, 7.81, 1.01], "Si99": [4.15, 9.3, 5.74], "Si100": [8.1, 4.95, 5.23], "Si101": [0.47, 5.53, 5.91], "Si102": [5.34, 4.91, 4.3], "Si103": [8.87, 2.61, 2.54], "Si104": [2.08, 7.7, 7.17], "Si105": [0.91, 1.52, 2.78], "Si106": [9.96, 6.51, 3.39], "Si107": [2.89, 6.87, 4.43], "Si108": [6.92, 9.07, 1.65], "Si109": [1.61, 4.97, 8.63], "Si110": [10.02, 8.13, 5.72], "Si111": [5.72, 8.21, 8.82], "Si112": [1.89, 2.71, 6.55], "Ni113": [4.02, 5.5, 8.3]}}, "gap_in_hse06_ev": 4.1, "gap_in_r2scan_ev": 3.12, "levels": [{"charges": "+3/+2", "above_valence_edge_in_hse06_ev": null, "below_conduction_edge_in_hse06_ev": null, "above_valence_edge_in_r2scan_ev": -0.83, "notes_on_hse06": ["Here there is no value, as our model of point charges can't reliably place the carriers of charge +3."]}, {"charges": "+2/+1", "above_valence_edge_in_hse06_ev": 0.37, "below_conduction_edge_in_hse06_ev": 3.74, "above_valence_edge_in_r2scan_ev": -0.24}, {"charges": "+1/0", "above_valence_edge_in_hse06_ev": 2.54, "below_conduction_edge_in_hse06_ev": 1.56, "above_valence_edge_in_r2scan_ev": 1.46}], "vertical_levels": [{"from_charge": "+2", "to_charge": "+1", "above_valence_edge_in_hse06_ev": 1.44, "below_conduction_edge_in_hse06_ev": 2.67}, {"from_charge": "+1", "to_charge": "0", "above_valence_edge_in_hse06_ev": 3.58, "below_conduction_edge_in_hse06_ev": 0.53}, {"from_charge": "0", "to_charge": "+1", "above_valence_edge_in_hse06_ev": 1.22, "below_conduction_edge_in_hse06_ev": 2.88}], "u_by_charge_in_hse06_ev": {"+1": 2.18}, "states_in_hse06": [{"charge": "+3", "unpaired_electrons": 1, "carriers": "some trapped elsewhere in the film", "lowest_of_the_charges_tried_at_fermi_levels": "unknown, as one charge has no reliable energy", "formation_energy_in_r2scan_ev": 1.65, "bonds_of_the_added_Ni": "N at 2.00, N at 2.03, N at 2.21, Si at 2.44 Å", "new_bonds_between_anions": ["N54–N64 at 1.46 Å"], "atoms_with_most_spin": [{"atom": "Ni113", "spin": 0.95}], "trapped_pairs": [{"what": "two holes, in a new bond", "mainly_on": [{"atom": "N54", "from_the_added_atom_angstrom": 6.0, "bonds": "N at 1.46, Si at 1.70, Si at 1.76 Å"}, {"atom": "N64", "from_the_added_atom_angstrom": 7.3, "bonds": "N at 1.46, Si at 1.71, Si at 1.72 Å"}]}], "other_minima": [{"uncorrected_energy_over_this_in_hse06_ev": 0.22, "unpaired_electrons": 3}, {"uncorrected_energy_over_this_in_hse06_ev": 0.22, "unpaired_electrons": 1}, {"uncorrected_energy_over_this_in_hse06_ev": 0.65, "unpaired_electrons": 1}], "unpaired_electrons_tried_in_either_method": [1, 3], "starts": {"HSE06": 6, "r²SCAN": 24}, "largest_force_ev_per_angstrom": 0.022, "relaxed_positions_of_atoms_that_moved_over_0.15_angstrom": {"N5": [2.81, 4.25, 2.02], "N6": [0.86, 3.87, 5.79], "N25": [8.21, 8.03, 5.6], "N26": [0.17, 0.21, 3.76], "N28": [0.99, 1.22, 6.36], "N30": [10.29, 2.64, 3.37], "N36": [1.84, 5.78, 4.58], "N44": [8.62, 3.27, 5.61], "N54": [7.26, 10.49, 5.8], "N57": [9.75, 5.3, 4.72], "N64": [8.53, 0.56, 5.56], "Si66": [1.45, 10.48, 6.44], "Si76": [1.85, 5.19, 2.99], "Si82": [-0.31, 0.45, 5.45], "Si92": [7.75, 1.94, 6.2], "Si93": [7.16, 9.16, 4.74], "Si96": [10.12, 3.45, 4.84], "Si101": [0.56, 5.62, 6.03], "Si104": [2.0, 7.84, 7.21], "Si107": [2.94, 7.04, 4.49], "Ni113": [3.66, 5.86, 6.93]}}, {"charge": "+2", "unpaired_electrons": 2, "carriers": "on or beside the defect", "lowest_of_the_charges_tried_at_fermi_levels": "unknown, as one charge has no reliable energy", "formation_energy_in_r2scan_ev": 0.82, "correction_included_in_hse06_ev": 1.28, "bonds_of_the_added_Ni": "N at 1.94, N at 2.05, N at 2.13, N at 2.21 Å", "atoms_with_most_spin": [{"atom": "Ni113", "spin": 1.66}], "other_minima": [{"uncorrected_energy_over_this_in_hse06_ev": 1.47, "unpaired_electrons": 2, "carriers": "some trapped elsewhere in the film"}], "unpaired_electrons_tried_in_either_method": [0, 2], "starts": {"HSE06": 2, "r²SCAN": 20}, "largest_force_ev_per_angstrom": 0.022, "relaxed_positions_of_atoms_that_moved_over_0.15_angstrom": {"N12": [2.65, 6.51, 8.27], "Si65": [6.23, 5.38, 7.32], "Ni113": [4.12, 6.32, 6.62]}}, {"charge": "+1", "unpaired_electrons": 1, "carriers": "on or beside the defect", "lowest_of_the_charges_tried_at_fermi_levels": "unknown, as one charge has no reliable energy", "formation_energy_in_r2scan_ev": 0.57, "correction_included_in_hse06_ev": 0.42, "bonds_of_the_added_Ni": "N at 2.01, N at 2.02, N at 2.17, Si at 2.42 Å", "atoms_with_most_spin": [{"atom": "Ni113", "spin": 0.94}], "unpaired_electrons_tried_in_either_method": [1, 3], "starts": {"HSE06": 1, "r²SCAN": 15}, "largest_force_ev_per_angstrom": 0.015, "relaxed_positions_of_atoms_that_moved_over_0.15_angstrom": {"Ni113": [3.69, 5.83, 6.91]}}, {"charge": "0", "unpaired_electrons": 0, "carriers": "on or beside the defect", "lowest_of_the_charges_tried_at_fermi_levels": "unknown, as one charge has no reliable energy", "formation_energy_in_r2scan_ev": 2.03, "bonds_of_the_added_Ni": "N at 1.88, N at 2.09, Si at 2.33 Å", "other_minima": [{"uncorrected_energy_over_this_in_hse06_ev": 0.51, "unpaired_electrons": 2, "carriers": "some trapped elsewhere in the film"}], "unpaired_electrons_tried_in_either_method": [0, 2], "starts": {"HSE06": 2, "r²SCAN": 20}, "largest_force_ev_per_angstrom": 0.029, "relaxed_positions_of_atoms_that_moved_over_0.15_angstrom": {"N29": [5.0, 4.67, 6.11], "N56": [2.12, 3.16, 8.21], "Ni113": [3.45, 5.57, 7.18]}}]}